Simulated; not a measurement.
{"material": "amorphous Hf₂Nb₂O₉ on Si₃Ge", "family": "amorphous insulators on silicon, germanium and other cubic channels", "design": {"channel": "Si3Ge", "host": "Hf", "guest": "Nb", "share": 0.5, "nitrogen": 0}, "what": "one cell of amorphous Hf₂Nb₂O₉", "formula": "Hf16Nb16O72", "method": "Quenched from the melt with the learned potential PET-MAD, which also gave the vibrations, and relaxed with its cell in r²SCAN (our DFT code). The gap with vibrations is from one snapshot, so its difference from the gap at rest is noisy. A gap is at Γ. It passes over one filled level for every 20 anions, and up to as many empty ones that are spread over fewer than ten atoms. The number of empty levels that are passed over is 1 in r²SCAN, 1 in HSE06, and in dielectric-dependent PBE0 1 at rest and 0 in the snapshot. So those four gaps may not all end on the same level. With no empty level passed over in each, and the same filled ones, the gaps would be 3.65, 4.70, 5.52 and 5.17 eV. Our DFT code is version 0.2.0, and VASP is version 6.6.1, in our patched build r10. PET-MAD gives forces in two ways, as the gradient of its energy and by a quicker direct prediction, which needn't agree with it. This cell was quenched with the gradient, and the glasses in the method's own check against measurements with the direct forces. The optical permittivity is from r²SCAN in VASP.", "check_against_measurements": {"summary": "This method failed its check, against internal photoemission from one group on 12 channels and photoemission from seven groups on silicon. Between channels, a change in the insulator's conduction edge over the channel's valence edge was 0.68 eV off (root mean square), where 0.5 was allowed and predicting no change gives 0.70. A change of insulator was 0.69 eV off for electrons, against 0.64, and 0.87 for holes, against 0.92. Without silica, both were about twice as far off as predicting no change. Against internal photoemission, the conduction edges of insulators other than silica lay 0.5 eV too low on silicon, on average, and 0.5 eV too high on germanium. Barriers for holes were 0.7 eV too high on average, and Al₂O₃'s and HfO₂'s on silicon 0.9 to 2.3 eV too high. Nine of the alloy channels weren't compared, SiGe among them. The channel's gap, which the barrier for electrons subtracts, is unchecked, as are the density, the permittivity and the bonds.", "properties": {}}, "caveats": ["By our own rule, a cell is partly crystallised if its cations' strongest Bragg peak is over half a perfect crystal's. Glassy ones have 0.15 to 0.4 of it, and some lie between.", "The hybrid's gaps of these glasses can miss those of real films by about 2 eV either way. Silica's is 9.9 eV against a measured 8.9 (Afanas'ev and Stesmans, 2000)."], "quench_ps": 13.8, "partly_crystallised": false, "density_g_cm3": 5.933, "optical_permittivity_zz": 3.908, "gap_ev": {"r2scan": 3.826, "hse06": 4.888, "dielectric_dependent_pbe0": 5.712, "dielectric_dependent_pbe0_with_vibrations": 5.169}, "cations": {"Hf": {"anions_around": 6.188, "median_bond_angstrom": 2.088}, "Nb": {"anions_around": 5.188, "median_bond_angstrom": 1.932}}, "largest_force_left_ev_angstrom": 0.053, "structure_from_learned_potential": {"lattice_angstrom": [[11.534, 0.0, 0.0], [0.0, 11.534, 0.0], [0.0, 0.0, 11.534]], "sites_fractional": [["O", 0.9426, 0.2471, 0.0188], ["O", 0.9837, 0.6703, 0.8635], ["O", 0.6223, 0.0745, 0.6159], ["O", 0.3142, 0.806, 0.2024], ["O", 0.2941, 0.5742, 0.1767], ["O", 0.5968, 0.2005, 0.3039], ["O", 0.9851, 0.732, 0.4948], ["O", 0.0535, 0.7749, 0.2433], ["Nb", 0.207, 0.5113, 0.3003], ["O", 0.0694, 0.9488, 0.9483], ["Nb", 0.5655, 0.5623, 0.9105], ["O", 0.419, 0.3214, 0.038], ["O", 0.8081, 0.1334, 0.2427], ["Nb", 0.8773, 0.4209, 0.6738], ["Nb", 0.9904, 0.7094, 0.6633], ["O", 0.8745, 0.4574, 0.85], ["Hf", 0.3658, 0.6851, 0.0622], ["O", 0.0085, 0.8537, 0.7464], ["O", 0.7667, 0.2896, 0.5779], ["O", 0.6214, 0.7917, 0.575], ["Hf", 0.5252, 0.2657, 0.9055], ["Hf", 0.2746, 0.7354, 0.5278], ["Nb", 0.9342, 0.7716, 0.3489], ["O", 0.2613, 0.3984, 0.6306], ["O", 0.3953, 0.5704, 0.9224], ["O", 0.333, 0.9855, 0.3155], ["Hf", 0.8043, 0.3147, 0.9265], ["O", 0.2085, 0.7088, 0.9851], ["O", 0.4298, 0.7184, 0.3998], ["O", 0.5643, 0.8006, 0.2096], ["Hf", 0.4854, 0.5226, 0.4516], ["O", 0.7236, 0.9602, 0.1273], ["O", 0.8673, 0.4736, 0.4925], ["O", 0.1941, 0.1938, 0.5584], ["O", 0.6497, 0.5752, 0.5058], ["O", 0.83, 0.7238, 0.6711], ["Hf", 0.0251, 0.1707, 0.6409], ["O", 0.4632, 0.1032, 0.9073], ["O", 0.8974, 0.9242, 0.3526], ["Hf", 0.8542, 0.5927, 0.9631], ["O", 0.4979, 0.8926, 0.7463], ["O", 0.8876, 0.2672, 0.7654], ["O", 0.8415, 0.4022, 0.2889], ["Nb", 0.3007, 0.3188, 0.5022], ["Nb", 0.4447, 0.8455, 0.3041], ["Hf", 0.3577, 0.4996, 0.7388], ["Hf", 0.9641, 0.0943, 0.312], ["O", 0.3794, 0.5974, 0.5837], ["O", 0.2814, 0.9447, 0.8155], ["O", 0.4616, 0.3743, 0.5313], ["Nb", 0.1165, 0.5985, 0.9231], ["O", 0.5296, 0.9655, 0.3992], ["Nb", 0.6701, 0.1166, 0.1678], ["Nb", 0.6626, 0.8205, 0.0706], ["O", 0.0386, 0.4934, 0.2837], ["O", 0.3837, 0.1497, 0.4742], ["O", 0.6053, 0.4861, 0.3185], ["O", 0.219, 0.1566, 0.0292], ["O", 0.5514, 0.6629, 0.0433], ["O", 0.9886, 0.5476, 0.676], ["O", 0.0538, 0.024, 0.1646], ["O", 0.2029, 0.6245, 0.4073], ["Nb", 0.7451, 0.1668, 0.6703], ["Hf", 0.1728, 0.9085, 0.2593], ["O", 0.6315, 0.416, 0.9366], ["O", 0.3428, 0.2165, 0.2564], ["O", 0.023, 0.533, 0.0396], ["O", 0.3571, 0.9, 0.5583], ["O", 0.7954, 0.728, 0.0606], ["Hf", 0.5334, 0.9298, 0.5801], ["O", 0.524, 0.5911, 0.7507], ["O", 0.201, 0.5067, 0.8261], ["O", 0.1883, 0.8538, 0.4245], ["O", 0.9608, 0.18, 0.4626], ["O", 0.0747, 0.1221, 0.8153], ["O", 0.7074, 0.6381, 0.8646], ["O", 0.6735, 0.2155, 0.0406], ["Nb", 0.7536, 0.518, 0.3718], ["O", 0.1629, 0.3676, 0.4083], ["O", 0.3494, 0.441, 0.3646], ["Hf", 0.2402, 0.0275, 0.4958], ["O", 0.4413, 0.3613, 0.795], ["Nb", 0.2894, 0.2729, 0.1155], ["O", 0.1201, 0.0087, 0.6249], ["O", 0.6796, 0.2221, 0.8201], ["O", 0.8093, 0.6634, 0.3164], ["O", 0.3946, 0.8449, 0.9986], ["O", 0.0131, 0.3401, 0.5946], ["Nb", 0.4394, 0.9445, 0.8825], ["Hf", 0.9683, 0.3925, 0.1525], ["Nb", 0.1212, 0.959, 0.7921], ["Hf", 0.0571, 0.1065, 0.0095], ["O", 0.6072, 0.8858, 0.9396], ["Hf", 0.9847, 0.3531, 0.4172], ["O", 0.8236, 0.445, 0.0603], ["O", 0.1671, 0.7169, 0.6566], ["O", 0.1293, 0.0496, 0.364], ["O", 0.1727, 0.3785, 0.138], ["O", 0.0083, 0.2571, 0.2564], ["Hf", 0.6734, 0.6534, 0.6653], ["O", 0.8751, 0.0743, 0.6545], ["Nb", 0.4622, 0.1169, 0.3257], ["O", 0.5126, 0.043, 0.1805], ["O", 0.7356, 0.4888, 0.684]]}, "structure_after_r2scan": {"lattice_angstrom": [[11.453, 0.153, 0.128], [0.153, 11.422, 0.169], [0.128, 0.169, 11.761]], "sites_fractional": [["O", 0.9425, 0.2398, 0.0166], ["O", 0.9858, 0.6671, 0.8602], ["O", 0.622, 0.0766, 0.6173], ["O", 0.3219, 0.8085, 0.2057], ["O", 0.2888, 0.5726, 0.1811], ["O", 0.5944, 0.2007, 0.2928], ["O", 0.9797, 0.7414, 0.5042], ["O", 0.0575, 0.7788, 0.2568], ["Nb", 0.2061, 0.5184, 0.3113], ["O", 0.0668, 0.9434, 0.9462], ["Nb", 0.5598, 0.5618, 0.9132], ["O", 0.4149, 0.3143, 0.0297], ["O", 0.8119, 0.132, 0.2313], ["Nb", 0.8794, 0.4222, 0.6726], ["Nb", 0.9861, 0.7131, 0.6687], ["O", 0.8734, 0.4547, 0.8461], ["Hf", 0.3611, 0.689, 0.0663], ["O", 0.0022, 0.8564, 0.7483], ["O", 0.7686, 0.2914, 0.5797], ["O", 0.6281, 0.7957, 0.5679], ["Hf", 0.5261, 0.2612, 0.9016], ["Hf", 0.2746, 0.7376, 0.5324], ["Nb", 0.9334, 0.7793, 0.3585], ["O", 0.2615, 0.4022, 0.6319], ["O", 0.3915, 0.5725, 0.9297], ["O", 0.3361, 0.9864, 0.3179], ["Hf", 0.8064, 0.3103, 0.9249], ["O", 0.204, 0.711, 0.9897], ["O", 0.4328, 0.7171, 0.4012], ["O", 0.572, 0.7953, 0.2108], ["Hf", 0.4881, 0.5233, 0.4538], ["O", 0.7249, 0.955, 0.1198], ["O", 0.8687, 0.479, 0.4915], ["O", 0.1966, 0.1946, 0.5599], ["O", 0.6478, 0.5785, 0.5091], ["O", 0.8249, 0.723, 0.6832], ["Hf", 0.0243, 0.17, 0.6422], ["O", 0.4626, 0.1003, 0.8935], ["O", 0.8927, 0.9332, 0.3594], ["Hf", 0.8513, 0.5883, 0.9553], ["O", 0.5017, 0.8838, 0.7427], ["O", 0.8914, 0.2658, 0.762], ["O", 0.8437, 0.4134, 0.2898], ["Nb", 0.3041, 0.3217, 0.5073], ["Nb", 0.4537, 0.8469, 0.306], ["Hf", 0.3558, 0.5011, 0.7394], ["Hf", 0.9651, 0.0982, 0.3144], ["O", 0.3827, 0.5979, 0.5864], ["O", 0.2817, 0.9387, 0.8114], ["O", 0.4652, 0.3694, 0.5327], ["Nb", 0.1181, 0.5992, 0.928], ["O", 0.5332, 0.9635, 0.3991], ["Nb", 0.6729, 0.1115, 0.1638], ["Nb", 0.6617, 0.8166, 0.0666], ["O", 0.0444, 0.4931, 0.2775], ["O", 0.3859, 0.1485, 0.4698], ["O", 0.6078, 0.4939, 0.3233], ["O", 0.2236, 0.1419, 0.0283], ["O", 0.5471, 0.6633, 0.0435], ["O", 0.9885, 0.5473, 0.6739], ["O", 0.0576, 0.0227, 0.1675], ["O", 0.1986, 0.6282, 0.4175], ["Nb", 0.7439, 0.1663, 0.6709], ["Hf", 0.1777, 0.9101, 0.2644], ["O", 0.629, 0.4121, 0.9341], ["O", 0.3386, 0.2192, 0.2504], ["O", 0.0167, 0.5364, 0.0401], ["O", 0.3583, 0.8999, 0.5589], ["O", 0.795, 0.7223, 0.055], ["Hf", 0.5349, 0.9336, 0.5784], ["O", 0.5187, 0.5955, 0.7557], ["O", 0.2022, 0.5047, 0.8324], ["O", 0.1897, 0.8567, 0.4288], ["O", 0.9606, 0.1813, 0.4617], ["O", 0.0775, 0.1197, 0.8122], ["O", 0.7014, 0.6377, 0.8655], ["O", 0.6718, 0.2086, 0.0351], ["Nb", 0.7547, 0.5271, 0.3759], ["O", 0.1643, 0.3692, 0.4101], ["O", 0.3513, 0.4451, 0.3735], ["Hf", 0.2403, 0.029, 0.4946], ["O", 0.443, 0.3619, 0.7925], ["Nb", 0.2837, 0.2653, 0.1063], ["O", 0.1208, 0.0072, 0.6251], ["O", 0.6839, 0.2193, 0.8202], ["O", 0.8103, 0.6751, 0.3226], ["O", 0.3901, 0.8485, 0.9975], ["O", 0.0127, 0.3403, 0.5894], ["Nb", 0.4403, 0.9406, 0.8753], ["Hf", 0.9673, 0.3937, 0.1506], ["Nb", 0.12, 0.9552, 0.7912], ["Hf", 0.0594, 0.0984, 0.0101], ["O", 0.6058, 0.8846, 0.937], ["Hf", 0.9854, 0.3549, 0.4151], ["O", 0.8216, 0.4393, 0.0547], ["O", 0.1671, 0.7178, 0.6614], ["O", 0.1311, 0.0537, 0.3629], ["O", 0.1612, 0.3692, 0.1134], ["O", 0.0089, 0.2598, 0.2577], ["Hf", 0.6675, 0.655, 0.6668], ["O", 0.8765, 0.0724, 0.655], ["Nb", 0.4593, 0.1199, 0.3206], ["O", 0.5154, 0.0354, 0.1856], ["O", 0.7339, 0.4898, 0.6842]]}, "run_times": ["r²SCAN and HSE06 on the channel's crystal in our DFT code (8 atoms): 120 s on 16 vCPUs (Intel Xeon).", "melt and quench of the insulator on the channel with PET-MAD, 10 runs (221 atoms): 998 to 1,683 s each on 16 vCPUs (AMD EPYC).", "r²SCAN relaxation of the stack in our DFT code, 10 runs (221 atoms): 234 to 936 s each on 16 vCPUs (AMD EPYC, Intel Xeon).", "melt, quench and vibrations of the glass with PET-MAD, on its energy's gradient, 6 runs (104 atoms): 3,554 to 3,708 s each on 4 vCPUs (AMD EPYC).", "r²SCAN relaxation of the glass in our DFT code, 6 runs (104 atoms): 164 to 990 s each on 16 vCPUs (AMD EPYC, Intel Xeon).", "levels of the glass in our DFT code, once with HSE06 and twice with dielectric-dependent PBE0, 6 runs (104 atoms): 339 to 436 s each on 16 vCPUs (AMD EPYC)."]}